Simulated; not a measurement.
{"what": "The passage of one Li atom through graphene with a six-atom hole (one ring).", "series": ["Metals through graphene with a six-atom hole (one ring) (the metal changes)", "Li through openings in graphene (the opening changes)", "Li through sheets with a six-atom hole (one ring) (the sheet changes)"], "method": "Plane-wave PAW DFT in our DFT code, with a smooth cutoff about 390 eV, Gaussian smearing of 0.05 eV, a dipole correction and a search for lower electronic states at each minimum and top. Structures, and every value that names no other method, are from r²SCAN+rVV10 on a shifted 2×2 k-mesh, at its own lattice constant. The values of HSE06+rVV10, rev-vdW-DF2, RPBE are single points at those structures, and not their own minima or saddles. HSE06's rVV10 has our DFT code's own fitted damping. RPBE has no dispersion. Each value under energies includes the change that r²SCAN+rVV10 gave on a shifted 4×4 k-mesh. The periodic cell is neutral, with one guest, and the sheet free-standing, with no substrate, metal film or field. Energies are static, with no zero-point or thermal terms, and with collinear spin and no spin–orbit coupling.", "search": "The learned potential PET-MAD-S 1.6 proposed the structures: it dropped the atom on up to ten spots of each face (or of one, where they're alike) and put it at 16 random places in the sheet, all within 3.4 Å of the defect's middle. The minima and tops given here were then relaxed in r²SCAN+rVV10, with every atom free and the cell fixed, the tops by a climbing elastic band. The atom was also dropped into the widest channel in r²SCAN+rVV10 itself. The path is the lowest over all those hops, which may be joined through copies by symmetry. Hops that looked far lower than the highest weren't climbed. No path was tried on which the atom stays behind in place of one of the sheet's, so a lower route may exist.", "lab_check": "The barriers are unchecked, as we found no measured one for a metal's passage through a known opening. Against related measurements, mostly on supported sheets or bulk crystals, r²SCAN+rVV10 missed two of our marks. Taking a top under the free atom's energy plus 0.3 eV as passable, it gave 4 of 5 reported outcomes (3 of them inferred with DFT's help), but not the only one that was blocked, Au at bilayer silica. For K on graphene it gave a binding 46% (0.46 eV) stronger, and a height just over 7% lower, than those on graphite, against marks of 25% and 7%. It met our marks on 6 bond lengths in graphene's holes (1.2% off on average; 4 are EXAFS fits of N-doped carbon powders) and on adatoms' sites and magnetism (5 of 6 right, but not Co's site).", "known_errors": "The search can miss a lower path or minimum. A second one, with other random starts and twice the effort, moved 5 of 58 random cases' barriers by over 0.1 eV: one down by 0.4 eV (53%), and four up by 8 to 14%. Another learned potential led DFT to a barrier over 0.1 eV lower in 2 of 27 (by 4 to 5%), and to such a deeper minimum in 1 of 28 (by 7% of its binding). Cells about twice as large moved 10 barriers by 0.05 eV on average (1.5% of their mean, but 45% of the smallest), and their binding energies by up to 7%, though the cases that depend most on the k-mesh weren't among them. In 4 cases VASP, on the same structures, differed by up to 0.02 eV in the barrier (at most 8%) and up to 0.13 eV in the binding energy (29% of that one).", "definitions": "A minimum counts if the guest has pulled none of the sheet's atoms from its place and lies within 4.2 Å of the defect's axis, or else only where no other was found. A landing is the lowest such one that an atom dropped from that side relaxed into, which can lie within the sheet, or at which the proposed paths stopped at over 0.5 Å from the middle on that side, if the way from there has the same top. A barrier is the path's top over that landing, so it leaves out the energy to get away again afterwards. The binding energy is the free atom's and the empty sheet's, less that of the deepest minimum that counts, which needn't lie on the path. A height is over the sheet's middle plane, as that lies about the atom. The solid metal is bcc Li.", "empty_sheet": {"cell": "C66", "unstrained_lattice_constant_A": 2.455, "faces_are_alike": true, "widest_straight_channel_radius_to_the_nuclei_A": 2.92, "buckling_A": 0.0, "cell_moment_muB": {"r²SCAN+rVV10": 0.0, "HSE06+rVV10": 0.0, "rev-vdW-DF2": 0.0, "RPBE": 0.0}, "work_function_of_the_upper_face_eV": 4.36, "about": "This is the lowest form that was found from starts near the plain cut. One whose atoms have hopped to other sites could be lower.", "largest_move_as_the_opening_relaxed_A": 0.09}, "free_atom_moment_muB": {"r²SCAN+rVV10": 1.0, "HSE06+rVV10": 1.0, "rev-vdW-DF2": 1.0, "RPBE": 1.0}, "outcome": "From above the atom relaxes as far as it does from below, so no barrier was found on the way in. What holds it back is the depth of its minimum. In r²SCAN+rVV10 the opening holds the atom 2.2 eV more tightly than the perfect sheet does, so getting away costs more than passing.", "energies": {"barrier_from_above_eV": {"r²SCAN+rVV10": 0.0}, "binding_energy_eV": {"r²SCAN+rVV10": 3.56, "HSE06+rVV10": 3.61, "rev-vdW-DF2": 3.92, "RPBE": 3.57}, "deepest_minimum_over_the_solid_metal_eV": {"r²SCAN+rVV10": -1.94}, "deepest_minimum_over_an_adatom_on_the_perfect_sheet_eV": {"r²SCAN+rVV10": -2.18, "HSE06+rVV10": -2.28, "rev-vdW-DF2": -2.61, "RPBE": -2.54}}, "agreement": {"binding_energy": "The 4 functionals span 0.36 eV (10% of r²SCAN+rVV10's value), and agree on the sign."}, "landing_from_above": {"height_A": -0.0, "nearest_neighbours_A": {"C": [2.11]}, "guest_hirshfeld_moment_muB": 0.04, "guest_bader_charge_e": 0.91, "largest_move_of_a_sheet_atom_A": 0.13, "cell_moment_muB": {"r²SCAN+rVV10": 1.0, "HSE06+rVV10": 1.0, "rev-vdW-DF2": 1.0, "RPBE": 1.0}, "work_function_of_the_upper_face_eV": 4.35}, "structures": {"about": "Cartesian positions in Å, from r²SCAN+rVV10, of the guest and of 24 of the sheet's atoms about its way.", "cell": [[14.728, 0.0, 0.0], [-7.364, 12.755, 0.0], [0.0, 0.0, 14.0]], "empty": ["C -1.22 3.55 0.00", "C 0.00 2.92 0.00", "C 2.46 -2.83 0.00", "C 2.53 -1.46 0.00", "C 2.53 1.46 0.00", "C 3.68 0.71 0.00", "C 1.22 3.55 0.00", "C 2.46 2.83 0.00", "C 3.68 -0.71 0.00", "C -3.69 -3.55 0.00", "C -4.92 -1.42 0.00", "C -4.92 1.42 0.00", "C -3.68 0.71 0.00", "C -1.23 -4.97 0.00", "C -2.46 -2.83 0.00", "C -1.22 -3.55 0.00", "C -3.68 -0.71 0.00", "C -2.53 -1.46 0.00", "C -2.53 1.46 0.00", "C -3.69 3.55 0.00", "C -2.46 2.83 0.00", "C 1.23 -4.97 0.00", "C 0.00 -2.92 0.00", "C 1.22 -3.55 0.00"], "landing_from_above": ["Li -0.60 -0.34 0.00", "C -1.23 3.54 0.01", "C 0.00 2.92 0.00", "C 2.45 -2.84 0.02", "C 2.53 -1.47 0.01", "C 2.53 1.46 -0.02", "C 3.68 0.71 -0.02", "C 1.22 3.54 -0.01", "C 2.46 2.83 -0.02", "C 3.68 -0.71 0.00", "C -3.69 -3.53 0.00", "C -4.90 -1.42 0.00", "C -4.91 1.42 -0.01", "C -3.68 0.70 0.00", "C -1.23 -4.96 -0.01", "C -2.47 -2.80 0.00", "C -1.24 -3.54 0.00", "C -3.66 -0.74 0.00", "C -2.42 -1.40 0.00", "C -2.53 1.45 0.01", "C -3.69 3.54 0.01", "C -2.46 2.83 0.01", "C 1.22 -4.97 0.01", "C -0.01 -2.92 0.01", "C 1.22 -3.55 0.01"]}, "run_times": ["relaxation with r²SCAN+rVV10 in our DFT code (2 atoms): 4 s on 8 vCPUs (AMD EPYC).", "starting structures, relaxed by the learned potential PET-MAD-S 1.6 (66 atoms): 50 s on 4 vCPUs (AMD EPYC).", "r²SCAN+rVV10 relaxations in our DFT code, with searches for lower electronic states, 22 runs (66 to 67 atoms): 126 to 258 s each on 16 vCPUs (AMD EPYC, Intel Xeon).", "a search for resting places and paths, by the learned potential PET-MAD-S 1.6 (67 atoms): 147 s on 8 vCPUs (AMD EPYC).", "single points in our DFT code, with searches for lower electronic states, by r²SCAN+rVV10, rev-vdW-DF2, RPBE, 3 runs (1 to 67 atoms): 26 to 546 s each on 16 vCPUs (AMD EPYC).", "HSE06+rVV10 single point in our DFT code, started from r²SCAN+rVV10's, with searches for lower electronic states, 3 runs (1 to 67 atoms): 13 to 31 s each on one H200.", "r²SCAN+rVV10 relaxation of the solid metal in our DFT code (1 atoms): 7 s on 8 vCPUs (AMD EPYC)."]}